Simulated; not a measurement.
{"formula": "BaTeO3", "space_group": "P2_1/c", "property": "electric field gradients and quadrupole couplings", "method": {"name": "r²SCAN", "program": "dft", "known_error": "In our tests on 74 crystals, 83 quadrupole couplings of various elements lay typically 10% from the measured ones, and within 25% four times in five, though small ones can be far off."}, "notes": ["The gradients are for atoms at rest. Vzz is the tensor's principal value of largest size. A coupling is the size of eQVzz/h, for the isotope's tabulated quadrupole moment Q (Stone, IAEA, INDC(NDS)-0833, 2021). A site's number counts its element's sites in the structure's order.", "Spin–orbit coupling is left out, which can move the gradients at and beside Te. In our tests it moved some heavy elements' by next to nothing, and Bi's in Bi₂Se₃ by over half.", "The remaining notes are on the crystal's structure and ground state.", "The gap in r²SCAN is typically 20 to 30% too narrow, by our tests."], "structure": {"cell": {"a": 7.158, "b": 7.575, "c": 9.009, "beta": 126.49}, "sites": [["Ba", "4e", 0.1416, 0.1344, 0.3697], ["Te", "4e", 0.367, 0.6689, 0.6061], ["O", "4e", 0.1021, 0.6863, 0.9868], ["O", "4e", 0.228, 0.0228, 0.9471], ["O", "4e", 0.3859, 0.5958, 0.8125]], "relaxed_in": "r²SCAN", "starting_structure": "a calculated one from the Alexandria database"}, "values": {"sites": {"Ba": {"Vzz_1e21_V_per_m2": -9.07, "asymmetry": 0.33, "isotope": "137Ba", "quadrupole_coupling_size_MHz": 51.8, "highest_NQR_line_MHz": 26.4}, "Te": {"Vzz_1e21_V_per_m2": -42.9, "asymmetry": 0.13}, "O1": {"Vzz_1e21_V_per_m2": 10.6, "asymmetry": 0.16, "Vzz_axis": "towards a neighbouring Te", "isotope": "17O", "quadrupole_coupling_size_MHz": 6.56, "highest_NQR_line_MHz": 1.96}, "O2": {"Vzz_1e21_V_per_m2": 10.7, "asymmetry": 0.19, "Vzz_axis": "towards a neighbouring Te", "isotope": "17O", "quadrupole_coupling_size_MHz": 6.62, "highest_NQR_line_MHz": 1.97}, "O3": {"Vzz_1e21_V_per_m2": 9.82, "asymmetry": 0.25, "Vzz_axis": "towards a neighbouring Te", "isotope": "17O", "quadrupole_coupling_size_MHz": 6.08, "highest_NQR_line_MHz": 1.8}}}, "ground_state": {"method": "r²SCAN", "program": "dft", "energy_above_hull_meV_per_atom": 7, "magnetic_order": "none"}, "notes_on_the_results": {"notes": ["By Löwdin's projections, O1's p orbital along the axis of Vzz holds 1.47 electrons, and the two across it 1.77 each on average; O2's p orbital along the axis of Vzz holds 1.46 electrons, and the two across it 1.78 each on average; O3's p orbital along the axis of Vzz holds 1.48 electrons, and the two across it 1.78 each on average. These counts move charge from anions to cations, so they compare only between sites with like neighbours, and to about 0.03 electron. In our tests such counts followed large changes of a gradient, but not always those of about 10%.", "The remaining notes are on the crystal's structure and ground state.", "The crystal lies 7 meV per atom above another structure of this formula, a measured one (COD 1524714) in space group P2_1/m."]}, "run_times": {"this_property": ["r²SCAN single point with electric field gradients (20 atoms, 96 k-points): 14 s on 16 vCPUs (AMD EPYC).", "r²SCAN single point (20 atoms, 96 k-points): 16 s on 16 vCPUs (AMD EPYC).", "Together these used 8.0 vCPU-minutes."]}}